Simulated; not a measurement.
{"formula": "YCo4P2", "space_group": "P4_2/mnm", "property": "magnetic ground state among collinear orders", "method": {"name": "r²SCAN", "program": "dft", "known_error": "On metals of V to Ni other than oxides and halides in our tests, it told rightly whether a magnet has a net moment or is an antiferromagnet in 82 of 96, made strong magnets' net moments 14% too large on average, and gave moments to 13 of 22 that have no magnetic order. Its competing phases and elements may have used any of our builds. Put on one zero, their energies agreed within 0.13 meV per atom in nine of ten, but about one magnetic run in fifty ended in another state."}, "notes": ["The moments are spins alone, and a site's is that within a sphere whose radius is about 0.4 of its atom's shortest bond.", "Moments that are too large can reverse the polarisation's sign, as they do in iron.", "r²SCAN puts the magnetic metals Cr, Fe and Co too low in energy beside many of their compounds, so one that has been made can seem unstable, most of all where that element is among its competing phases.", "In our tests r²SCAN made most magnetic metals' net moments too large, a few by over half. A weak moment can be several times too large, and even a large one may not be real."], "caution": "Some of these results are doubtful; see the notes after them.", "structure": {"cell": {"a": 7.038, "c": 3.639}, "sites": [["Y", "2a", 0, 0, 0], ["Co", "8i", 0.1577, 0.5832, 0], ["P", "4f", 0.2812, 0.2812, 0]], "relaxed_in": "r²SCAN", "starting_structure": "a calculated one from the Alexandria database"}, "values": {"magnetic_order": "ferromagnetic", "kind_of_order_is_decided_in_this_method": false, "net_moment_μB_per_formula_unit": 5.59, "magnetisation_T": 0.72, "site_moments_μB": {"Y": -0.03, "Co": 1.5}, "spin_polarisation_at_fermi_level_percent": -11, "list_of_orders": [{"order": "parallel spins", "energy_meV_per_magnetic_atom": 0}, {"order": "spins opposed in none of the Co–Co pairs at 2.51 Å, none at 2.54 Å, all at 2.58 Å and all at 4.24 Å", "energy_meV_per_magnetic_atom": 12.1}, {"order": "spins opposed in none of the Co–Co pairs at 2.51 Å, none at 2.54 Å, half at 2.58 Å and half at 4.24 Å", "energy_meV_per_magnetic_atom": 23}, {"order": "spins opposed in all of the Co–Co pairs at 2.51 Å, half at 2.54 Å, none at 2.58 Å and none at 4.24 Å (1.0 μB on Co)", "energy_meV_per_magnetic_atom": 79}]}, "ground_state": {"method": "r²SCAN", "program": "dft", "energy_above_hull_meV_per_atom": 73}, "notes_on_the_results": {"notes": ["By their coarse meshes of k-points, the list's energies can be several meV off.", "The polarisation is averaged over about 0.1 eV, and is negative since it favours the minority spin.", "The magnetic order is undecided, since the lowest states are too close to rank with confidence. One of them has opposed spins and no net moment, and the values are for another.", "This is the lowest state found from 18 collinear starts. The list's distances and energies, per Co, are from rougher runs with fewer k-points, on the structure relaxed from parallel spins. With the two compared states relaxed and with the full k-points, the best other state lies 3.1 meV per Co higher. The list leaves out further states, from +79 up."]}}